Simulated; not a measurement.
{"material": "amorphous SiO₂/largely crystalline HfO₂ with an oxide layer of 75% Na and 25% Mo", "family": "dipole layers between amorphous silica and largely crystalline hafnia", "design": {"dopant": "Na", "codopant": "Mo", "share": 25}, "added_cations_1e14_per_cm2": {"Mo": 1.81, "Na": 5.44}, "method": "Learned potentials made this structure. NEP89 quenched the two films, and PET-MAD relaxed them, and then, with every mass set to 25 u, melted the middle of the stack at 5000 K, held it at 3200 K for 4.5 ps, cooled it to 1400 K in 9 ps and then to 100 K, and relaxed it. r²SCAN at 500 eV (PAW, Γ point, dipole correction) then relaxed it for up to 12 steps, towards 0.12 eV/Å. Atoms tagged 0 stayed where the potentials put them, and those tagged 2 moved as one body. The undoped stacks' and crystalline oxides' values were calculated beforehand in the DFT code, with the same PAW files. A threshold shift is the vacuum step of a blank, which is the same stack with a layer of HfO₂, less this stack's.", "check_against_measurements": "This method missed its check: for six elements, differences between mean shifts were 0.32 V off, where 0.25 was allowed and predicting no change gives 0.44. That supports a large change's direction, and not its size. The other quantities are unchecked. No measured shift was compared for Mo. No measured shift was compared for Na.", "limits": "There is no silicon channel, gate metal or fixed charge, and the layer was put at the interface by hand. The potentials have no explicit long-range electrostatics. PET-MAD's energies favour large dipoles more than r²SCAN's do, so it probably exaggerates differences between layers. The slab's free faces can set its gap. The melt's height is fixed by an assumed volume for each oxide, which the added thickness mostly repeats.", "note": "This is one small glass. Its step scatters from glass to glass by 0.6 to 1.2 V, depending on the layer, so only the mean of many is a prediction. A state's shares are as the DFT code divides it among the atoms, and another division would give other shares.", "zero_of_the_shifts": "The blank only adds HfO₂ to HfO₂, which should shift nothing, yet its vacuum step lies 0.26 ± 0.05 V from that of the stack with no layer, for an unknown cause. So the zero of these shifts is unsure by about that much, and those from the blank were mostly more negative than the measured ones.", "threshold_shift_of_all_cells_V": {"mean": -1.388, "standard_error": 0.07, "cells": 127, "mean_from_the_stack_with_no_layer": -1.122}, "r2SCAN": {"vacuum_step_hafnia_less_silica_eV": 0.404, "slab_gap_eV": 2.348, "highest_filled_state_shares": {"O": 0.95, "Si": 0.0, "Hf": 0.05, "Na": 0.01, "Mo": 0.0}, "lowest_empty_state_shares": {"O": 0.37, "Si": 0.0, "Hf": 0.04, "Na": 0.01, "Mo": 0.58}, "threshold_shift_V": -2.331, "largest_force_left_eV_per_angstrom": 0.068, "dopants": {"Mo": {"effective_coordination_number": 4.55, "oxygen_bond_angstrom": 1.846, "share_of_its_oxygens_on_Si": 0.0, "share_of_its_oxygens_on_Hf": 0.8}, "Na": {"effective_coordination_number": 4.05, "oxygen_bond_angstrom": 2.341, "share_of_its_oxygens_on_Si": 0.33, "share_of_its_oxygens_on_Hf": 0.71}}, "Si_O_Si_bridges": 45, "oxygens_on_one_Si": 6, "O_O_bonds": 0}, "structure_from_the_learned_potentials": {"cell_angstrom": [10.5, 10.5, 29.0], "elements": "O O O O Si O O Si Si Si O O Si O O O O Si Si O O O O O Si Si O Si O O O O O Si Si Si O Si Si Si Si O O O O O O Si O O O O O O O O O O Si Si Si O O Si O O Si O O O Si O O O O O Hf O O Hf O O O O Hf O O O O O O O Hf O Hf O Hf O O Hf O O Hf Hf Hf Hf O Hf Hf O O Hf O O Hf O O O O O O Hf Hf O Hf O O O O O Hf Hf Hf O O Hf O Hf O O Hf O O O O O Na O O Mo Mo Na O Na Na O O O O Na Na", "tags": "10110100000110001001000101100101011111111000110110010101111011101001000121111222212212211111221112221112111221121212212121112112121222221221122211111111111111111", "positions_angstrom": [[2.775, 7.199, 9.855], [8.428, 9.501, 7.499], [1.384, 2.429, 9.557], [0.892, 5.225, 13.548], [6.46, 1.243, 6.022], [7.324, 6.72, 11.897], [7.334, 5.438, 5.739], [0.918, 10.482, 6.537], [5.293, 10.36, 8.267], [8.407, 6.592, 6.198], [3.147, 2.494, 6.105], [6.078, 6.826, 18.725], [6.568, 7.964, 11.181], [2.041, 4.934, 6.076], [6.105, 4.55, 7.989], [6.341, 0.931, 7.615], [5.276, 10.464, 9.87], [0.314, 2.493, 8.349], [7.405, 8.448, 8.194], [2.003, 10.031, 10.019], [0.814, 1.424, 7.259], [8.409, 8.034, 5.367], [5.873, 8.886, 7.806], [4.626, 5.281, 10.112], [0.693, 5.272, 6.943], [5.334, 10.497, 11.494], [5.612, 1.487, 12.084], [3.574, 0.929, 6.151], [9.287, 2.164, 8.742], [5.469, 2.925, 9.944], [3.861, 0.274, 7.626], [3.886, 9.986, 12.025], [2.281, 0.068, 5.638], [0.606, 9.586, 9.33], [0.997, 8.637, 13.834], [1.628, 5.235, 12.147], [3.065, 6.014, 12.13], [1.234, 6.794, 9.64], [9.178, 1.478, 10.219], [6.951, 5.432, 12.992], [2.344, 10.208, 11.598], [7.872, 6.982, 7.69], [10.147, 10.115, 5.588], [5.003, 0.852, 5.352], [6.449, 9.393, 11.996], [0.229, 8.067, 9.776], [0.218, 3.897, 7.608], [6.433, 2.64, 11.246], [1.967, 1.228, 11.964], [9.927, 5.966, 6.172], [1.153, 6.205, 8.171], [5.007, 7.61, 11.03], [7.592, 0.254, 5.362], [1.405, 9.152, 12.342], [3.555, 4.084, 8.116], [7.68, 1.694, 10.725], [0.44, 9.675, 17.776], [6.858, 3.977, 12.068], [1.214, 2.403, 11.176], [6.264, 4.364, 6.357], [3.881, 6.501, 10.808], [9.866, 10.492, 9.936], [0.736, 5.864, 10.893], [4.898, 4.13, 9.03], [10.102, 2.228, 11.346], [6.743, 2.852, 5.908], [3.355, 4.049, 6.49], [1.916, 3.71, 11.747], [0.94, 9.397, 7.741], [4.732, 4.597, 5.802], [8.635, 9.6, 5.89], [7.429, 8.316, 9.833], [4.605, 9.488, 21.832], [8.502, 0.648, 19.959], [9.803, 5.946, 18.748], [5.99, 0.797, 19.78], [7.156, 2.524, 19.506], [7.374, 0.742, 23.592], [2.076, 9.487, 21.626], [0.834, 2.489, 23.214], [7.373, 7.744, 23.604], [0.495, 2.291, 17.795], [7.373, 4.237, 23.598], [4.93, 4.243, 23.64], [1.841, 8.375, 16.402], [4.93, 7.737, 23.643], [4.609, 2.491, 21.827], [3.263, 7.818, 19.955], [0.755, 4.213, 19.268], [3.205, 4.134, 19.955], [3.257, 0.716, 19.971], [7.868, 1.068, 15.322], [6.078, 2.489, 23.221], [9.852, 9.488, 21.835], [4.531, 3.976, 18.454], [2.102, 6.972, 17.924], [4.284, 7.456, 18.089], [4.931, 0.741, 23.643], [7.324, 5.997, 21.643], [6.077, 9.488, 23.224], [6.089, 4.269, 19.702], [5.789, 2.435, 17.9], [9.825, 0.736, 18.373], [0.828, 5.989, 23.217], [1.867, 2.461, 19.455], [1.803, 9.495, 19.516], [0.7, 0.758, 19.846], [3.49, 7.739, 22.112], [6.073, 5.99, 23.224], [4.268, 5.474, 17.315], [8.581, 2.44, 17.984], [8.737, 7.741, 22.125], [0.524, 7.994, 19.963], [7.323, 9.49, 21.639], [4.534, 0.645, 18.313], [4.607, 5.991, 21.824], [10.186, 4.243, 23.645], [8.297, 5.389, 13.933], [2.127, 7.742, 23.59], [2.933, 9.793, 17.797], [9.853, 5.992, 21.831], [1.298, 6.278, 19.605], [7.08, 9.52, 19.57], [10.088, 7.834, 13.571], [3.493, 4.24, 22.109], [8.053, 9.976, 17.7], [1.092, 9.797, 14.973], [2.08, 2.492, 21.626], [8.61, 4.042, 20.035], [2.127, 4.236, 23.583], [10.04, 6.137, 14.697], [3.495, 0.739, 22.109], [8.741, 4.241, 22.124], [10.186, 0.74, 23.643], [9.856, 2.493, 21.831], [0.832, 9.487, 23.216], [8.221, 7.835, 19.959], [8.744, 0.74, 22.121], [2.126, 0.737, 23.58], [3.228, 2.354, 17.933], [7.579, 5.874, 19.47], [2.077, 5.996, 21.63], [10.184, 7.737, 23.648], [7.329, 2.495, 21.637], [5.61, 5.778, 13.731], [7.992, 4.843, 17.642], [1.781, 1.159, 16.17], [10.245, 4.497, 16.347], [5.336, 0.358, 16.276], [9.713, 4.158, 17.992], [7.018, 10.294, 16.109], [3.692, 5.837, 15.029], [0.061, 7.27, 16.18], [9.458, 7.421, 11.51], [9.464, 7.982, 17.926], [7.051, 8.878, 15.137], [5.454, 9.256, 18.422], [3.869, 7.957, 16.219], [2.053, 7.568, 14.445], [5.091, 8.054, 14.256], [7.295, 3.25, 16.062]]}, "structure_after_r2SCAN": {"cell_angstrom": [10.5, 10.5, 29.0], "elements": "O O O O Si O O Si Si Si O O Si O O O O Si Si O O O O O Si Si O Si O O O O O Si Si Si O Si Si Si Si O O O O O O Si O O O O O O O O O O Si Si Si O O Si O O Si O O O Si O O O O O Hf O O Hf O O O O Hf O O O O O O O Hf O Hf O Hf O O Hf O O Hf Hf Hf Hf O Hf Hf O O Hf O O Hf O O O O O O Hf Hf O Hf O O O O O Hf Hf Hf O O Hf O Hf O O Hf O O O O O Na O O Mo Mo Na O Na Na O O O O Na Na", "tags": "10110100000110001001000101100101011111111000110110010101111011101001000121111222212212211111221112221112111221121212212121112112121222221221122211111111111111111", "positions_angstrom": [[2.769, 7.18, 9.848], [8.428, 9.501, 7.499], [1.378, 2.394, 9.552], [0.814, 5.076, 13.482], [6.46, 1.243, 6.022], [7.258, 6.668, 11.838], [7.334, 5.438, 5.739], [0.918, 10.482, 6.537], [5.293, 10.36, 8.267], [8.407, 6.592, 6.198], [3.147, 2.494, 6.105], [5.9, 6.528, 18.531], [6.535, 7.95, 11.172], [2.041, 4.934, 6.076], [6.105, 4.55, 7.989], [6.341, 0.931, 7.615], [5.256, 10.453, 9.863], [0.314, 2.493, 8.349], [7.405, 8.448, 8.194], [1.992, 10.016, 10.011], [0.814, 1.424, 7.259], [8.409, 8.034, 5.367], [5.873, 8.886, 7.806], [4.629, 5.27, 10.118], [0.693, 5.272, 6.943], [5.299, 10.466, 11.489], [5.57, 1.462, 12.054], [3.574, 0.929, 6.151], [9.287, 2.164, 8.742], [5.436, 2.881, 9.895], [3.861, 0.274, 7.626], [3.85, 9.963, 12.018], [2.281, 0.068, 5.638], [0.593, 9.572, 9.332], [0.867, 8.492, 13.748], [1.601, 5.18, 12.12], [3.02, 5.99, 12.113], [1.23, 6.783, 9.643], [9.165, 1.467, 10.213], [6.85, 5.384, 12.923], [2.299, 10.159, 11.603], [7.872, 6.982, 7.69], [10.147, 10.115, 5.588], [5.003, 0.852, 5.352], [6.425, 9.378, 11.975], [0.214, 8.049, 9.76], [0.218, 3.897, 7.608], [6.396, 2.595, 11.201], [1.909, 1.177, 11.974], [9.927, 5.966, 6.172], [1.153, 6.205, 8.171], [4.971, 7.617, 11.005], [7.592, 0.254, 5.362], [1.37, 9.069, 12.298], [3.555, 4.084, 8.116], [7.655, 1.66, 10.691], [0.259, 9.448, 17.666], [6.802, 3.942, 11.992], [1.202, 2.373, 11.173], [6.264, 4.364, 6.357], [3.865, 6.481, 10.817], [9.853, 10.482, 9.92], [0.719, 5.814, 10.855], [4.898, 4.13, 9.03], [10.085, 2.229, 11.334], [6.743, 2.852, 5.908], [3.355, 4.049, 6.49], [1.955, 3.672, 11.692], [0.94, 9.397, 7.741], [4.732, 4.597, 5.802], [8.635, 9.6, 5.89], [7.42, 8.309, 9.828], [4.409, 9.246, 21.708], [8.314, 0.409, 19.827], [9.619, 5.714, 18.634], [5.796, 0.565, 19.668], [6.976, 2.288, 19.384], [7.178, 0.5, 23.468], [1.88, 9.244, 21.502], [0.638, 2.246, 23.09], [7.177, 7.502, 23.48], [0.311, 2.086, 17.665], [7.177, 3.995, 23.474], [4.734, 4.0, 23.517], [1.672, 8.194, 16.328], [4.734, 7.494, 23.519], [4.413, 2.248, 21.703], [3.072, 7.57, 19.829], [0.549, 3.973, 19.167], [3.02, 3.897, 19.822], [3.06, 0.476, 19.851], [7.605, 0.865, 15.159], [5.883, 2.247, 23.097], [9.656, 9.246, 21.711], [4.354, 3.731, 18.327], [1.903, 6.74, 17.795], [4.107, 7.202, 17.985], [4.736, 0.499, 23.519], [7.129, 5.755, 21.519], [5.881, 9.246, 23.1], [5.909, 4.022, 19.573], [5.62, 2.186, 17.766], [9.653, 0.513, 18.251], [0.632, 5.747, 23.093], [1.685, 2.237, 19.34], [1.611, 9.263, 19.413], [0.504, 0.538, 19.724], [3.294, 7.496, 21.988], [5.877, 5.747, 23.1], [4.062, 5.201, 17.168], [8.406, 2.212, 17.847], [8.542, 7.498, 22.002], [0.335, 7.76, 19.849], [7.127, 9.248, 21.515], [4.353, 0.403, 18.213], [4.412, 5.748, 21.7], [9.99, 4.0, 23.521], [8.168, 5.3, 13.873], [1.931, 7.5, 23.466], [2.745, 9.566, 17.686], [9.658, 5.75, 21.707], [1.099, 6.045, 19.486], [6.904, 9.3, 19.457], [9.998, 7.663, 13.423], [3.298, 3.998, 21.985], [7.853, 9.774, 17.559], [0.928, 9.642, 14.89], [1.884, 2.249, 21.502], [8.429, 3.798, 19.898], [1.931, 3.994, 23.459], [9.93, 5.969, 14.631], [3.299, 0.497, 21.985], [8.545, 3.999, 22.0], [9.991, 0.498, 23.52], [9.66, 2.25, 21.707], [0.636, 9.244, 23.092], [8.006, 7.6, 19.821], [8.548, 0.498, 21.997], [1.931, 0.494, 23.456], [3.048, 2.109, 17.82], [7.4, 5.63, 19.334], [1.881, 5.753, 21.506], [9.988, 7.495, 23.524], [7.133, 2.252, 21.513], [5.476, 5.724, 13.591], [7.835, 4.604, 17.507], [1.642, 1.007, 16.064], [10.098, 4.327, 16.223], [5.105, 0.096, 16.164], [9.549, 3.912, 17.859], [6.804, 10.083, 15.985], [3.575, 5.659, 14.966], [-0.148, 7.143, 16.072], [9.374, 7.267, 11.394], [9.295, 7.766, 17.864], [6.835, 8.689, 14.982], [5.267, 9.001, 18.339], [3.707, 7.744, 16.137], [1.911, 7.411, 14.36], [4.826, 7.943, 14.192], [7.069, 3.016, 15.984]]}, "run_times": ["melt and quench of 2 cells with the learned potential PET-MAD, 64 runs (161 atoms): 1,928 to 7,036 s each on 4 vCPUs (AMD EPYC, Intel Xeon).", "r²SCAN relaxation, 127 runs (161 atoms): 103 to 718 s each on 16 vCPUs (AMD EPYC, Intel Xeon).", "HSE06 single point, 4 runs (161 atoms): 745 to 790 s each on 16 vCPUs (AMD EPYC, Intel Xeon)."]}